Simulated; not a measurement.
{"formula": "CsNa2Fe3(P2O7)2Cl", "space_group": "C2/c", "property": "band gap", "method": {"name": "HSE06, without phonons or spin–orbit coupling", "program": "dft", "known_error": "In our tests on 44 magnetic insulators of 3d metals, HSE06 missed the measured gap, mostly an edge of absorption, by 0.7 eV on average, and was usually too wide."}, "notes": ["Whether the gap is direct is judged in the zone of the magnetic cell, which is twice as large as the crystal's primitive cell and folds its bands.", "Excitations within a partly filled d shell can absorb light far below this gap.", "The remaining notes are on the crystal's structure and ground state.", "r²SCAN+U can choose the wrong magnetic order, or give one to a crystal that really has none."], "values": {"band_gap_eV": 4.24, "gap_type": "direct", "least_direct_gap_eV": 4.24, "sizes_of_the_largest_moments_within_atomic_spheres_μB": {"Fe": 3.46}}, "structure": {"cell": {"a": 20.914, "b": 5.235, "c": 13.769, "beta": 118.62}, "sites": [["Cs", "4a", 0, 0, 0], ["Na", "8f", 0.221, 0.0349, 0.1517], ["Fe", "4e", 0, 0.5625, 0.25], ["Fe", "8f", 0.1543, 0.0111, 0.8432], ["P", "8f", 0.12, 0.4863, 0.6748], ["P", "8f", 0.1587, 0.4761, 0.4928], ["O", "8f", 0.0416, 0.4966, 0.6519], ["O", "8f", 0.1081, 0.4762, 0.0509], ["O", "8f", 0.119, 0.3714, 0.8859], ["O", "8f", 0.158, 0.1885, 0.4738], ["O", "8f", 0.155, 0.7754, 0.214], ["O", "8f", 0.1685, 0.2979, 0.2457], ["O", "8f", 0.2324, 0.4187, 0.0734], ["Cl", "4e", 0, 0.0375, 0.25]], "relaxed_in": "r²SCAN+U (U = 2.5 eV on Fe)", "starting_structure": "a measured one from the Crystallography Open Database"}, "ground_state": {"method": "r²SCAN+U", "program": "dft", "energy_above_hull_meV_per_atom": 0, "band_gap_eV": 3.56, "magnetic_order": "antiferromagnetic"}, "run_times": {"this_property": ["HSE06 single point (100 atoms, 8 k-points, spin-polarised): 6.7 min on 32 vCPUs (AMD EPYC)."]}}